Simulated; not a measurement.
{"formula": "K2AgSbS4", "space_group": "Pnn2", "property": "point defect", "of": {"defect": "Ba on K's site", "site": ["K", "2a", 0, 0, 0]}, "method": {"name": "DD-RSH-CAM supercell at one k-point, with the atoms held where r²SCAN+rVV10 left them after a search in PBEsol, and corrected for its size", "program": "VASP 6.6.1, with our DFT code for the band gap and the permittivities, and pydefect 0.10.1 for the correction", "known_error": "Seventeen donors' levels were 0.19 eV from measured ones on average, but the six deeper than 0.1 eV were 0.4 off and the worst 1.7."}, "notes": ["Charges from +1 to −1 were calculated, in a supercell of 64 atoms whose images lie 12.9 Å apart. There, at one mean-value k-point, away from Γ, VASP relaxed 13 defect structures with PBEsol, and then, with r²SCAN+rVV10, the best at each charge that the defect held. A relaxation stops, often at its first step in the second functional, once it is predicted to gain under 4 meV more in the first or 8 meV in the second, and that gain is counted. One that runs out of steps may have up to 50 meV left. The size correction (after Kumagai and Oba) uses a static permittivity of 8.4 to 8.9 by axis. Of three sites it is on the one that is lowest at a charge of +1, by 0.11 and 0.26 eV in PBEsol. Its other charges were started only there, and on another site its levels may differ.", "This Ba has its usual valence at a charge of +1, so at −1 the last electrons may be trapped on the host's atoms beside it. Only the nearest neighbours are listed, so longer bonds may be left out.", "The remaining notes are on the crystal's structure and ground state.", "r²SCAN+rVV10 puts Cu's and Ag's filled d levels too high, so such a compound's gap is typically 0.6 to 1.1 eV too narrow, and can close."], "caution": "Some of these results are doubtful; see the notes after them.", "structure": {"cell": {"a": 10.212, "b": 10.494, "c": 7.852}, "sites": [["K", "2a", 0, 0, 0], ["K", "2b", 0, 0.5, 0.3376], ["K", "4c", 0.2548, 0.2291, 0.4994], ["Ag", "2a", 0, 0, 0.5125], ["Ag", "2b", 0, 0.5, 0.7968], ["Sb", "4c", 0.2281, 0.7742, 0.5001], ["S", "4c", 0.0449, 0.7974, 0.3196], ["S", "4c", 0.075, 0.2783, 0.8438], ["S", "4c", 0.2145, 0.9486, 0.6881], ["S", "4c", 0.2182, 0.577, 0.64]], "relaxed_in": "r²SCAN+rVV10", "starting_structure": "a measured one from the Crystallography Open Database"}, "values": {"host_band_gap_eV": 3.1, "stable_charges": null, "transition_levels": [{"charges": "+1/-1", "above_valence_band_eV": null, "below_conduction_band_eV": null}]}, "ground_state": {"method": "r²SCAN+rVV10", "program": "our DFT code", "energy_above_hull_meV_per_atom": 2, "magnetic_order": "none"}, "notes_on_the_results": {"notes": ["VASP then ran DD-RSH-CAM on two of the defect's structures and on the perfect cell, with the atoms held. Those are the states that were stable in r²SCAN or might become so, and the hybrid hasn't tested any other charge. The valence-band top is the perfect cell's highest level, moved by r²SCAN's step from its k-point to the true top, and the gap of 3.1 eV is DD-RSH-CAM's by our DFT code. These values leave out spin–orbit coupling, which hardly changes the ground state's gap. DD-RSH-CAM's share of exact exchange falls from 100% at short range to 22% at long range, which is the inverse of the crystal's electronic permittivity, and is half way between at 0.4 Å.", "The study in r²SCAN has these doubts. At a charge of −1, but for the move of the conduction-band bottom to HSE06's, electrons are bound hardly more deeply than in the perfect crystal, if at all, and may lie on the host. So that charge isn't counted. Whether a charge more negative than 0 is stable isn't known, since that turns on an energy that this method can't give. The hybrid ran only on its structures, so a level beside a charge of −1 isn't settled here either.", "As the Fermi level rises through the gap, the defect's charge seems to go from +1 to −1. (+1/−1) isn't settled: at a charge of 0, the search for a trapped electron found only one that has at most a quarter of its orbital on any one atom, and whose depth this method can't give. Such a carrier can still be a small polaron that one atom shares with its neighbours. By r²SCAN or r²SCAN+rVV10, with the self-interaction taken out, most that we examined had over two thirds of their orbital on seven atoms. Whatever that state's energy, the charges +1 and −1 cross 2.60 eV above the valence-band top and 0.50 eV below the conduction-band bottom, so the donor level is at least that deep. The charge of −1 may not be stable at all, since the state at a charge of 0 may lie lower.", "Counting from the valence-band top, the study from r²SCAN+rVV10's energies, in HSE06's gap of 2.2 eV, has (+1/−1) unsettled at 1.61 eV. Not all of that study's levels are settled.", "At a charge of +1, it has 8 S at 3.20 to 3.30 Å, 1 Ag at 3.85 Å and 2 K at 3.93 Å, where K had 8 S at 3.18 to 3.33 Å, 2 K at 3.79 Å and 1 Ag at 3.83 Å. At a charge of −1, it has 8 S at 2.99 to 3.40 Å, 2 K at 3.85 to 3.89 Å and 1 Ag at 3.88 Å, where K had 8 S at 3.18 to 3.33 Å, 2 K at 3.79 Å and 1 Ag at 3.83 Å."]}, "run_times": {"this_property": ["Our DFT code, r²SCAN DFPT permittivity and Born charges with their ground state (32 atoms, 24 k-points, further k-points of its own for the field's response): 2.8 min on 16 vCPUs (Intel Xeon).", "Our DFT code, RPA@r²SCAN dielectric matrix at one q-point with its ground state (32 atoms, 1 k-point, 3,510 empty bands, 100 eV screening cutoff): 5.5 min on 16 vCPUs (Intel Xeon).", "Our DFT code, DD-RSH-CAM single point (32 atoms, 12 k-points): 4.1 min on 32 vCPUs (Intel Xeon).", "Our DFT code, DD-RSH-CAM's screened stand-in single point with band energies (32 atoms, 12 k-points, bands at 2 k-points): 4.6 min on 32 vCPUs (Intel Xeon).", "Our DFT code, r²SCAN single point (32 atoms, 3×3×3 k-mesh): 34 s on 4 vCPUs (AMD EPYC).", "Our DFT code, r²SCAN single point (32 atoms, 54 k-points): 22 s on 16 vCPUs (AMD EPYC).", "Our DFT code, r²SCAN single point with band energies, 3 runs (32 atoms): from 17 s (36 k-points, bands at 4 k-points) to 43 s (3×3×3 k-mesh, bands at 47 k-points) on 16 vCPUs, summing to 85 s.", "Our DFT code, HSE06 single point with band energies (32 atoms, 12 k-points, bands at 2 k-points): 3.9 min on 32 vCPUs (Intel Xeon).", "Our DFT code, r²SCAN DFPT Γ-point phonons, permittivity and Born charges with their ground state (32 atoms, 24 k-points, further k-points of its own for the field's response): 3.7 min on 16 vCPUs (AMD EPYC).", "pydefect, finite-size charge corrections, 18 runs: 2 to 3 s each on 4 vCPUs, summing to 39 s.", "Its runs, timed or not, include those on the perfect crystal, and the semilocal search for the defect's structures."]}}